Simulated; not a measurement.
{"formula": "Ti2Ta4C3S3", "space_group": "C2/c", "property": "orbital make-up of the electronic states", "method": {"name": "r²SCAN, with Löwdin's projections of the states", "program": "our DFT code", "known_error": "In our tests on 61 crystals, our DFT code and VASP agreed within 0.05 eV on a centre and 1 point on a share nine times in ten, but another choice of orbitals often changes a share by 10 to 60% of itself, and typically moves a centre by 0.1 eV, or by 0.3 for an early metal's d and 0.7 for a metal's p."}, "notes": ["Our DFT code projects the states on free atoms' orbitals, made orthogonal by Löwdin's method, and our own script averages over energy, so counts and shares are approximate.", "A shell's centre is the mean energy of the middle 80% of its filled states, over all its element's atoms, and its marks are the means around their 10% and 90% points. Its count includes its share of the bonds, so a formally empty shell has one too.", "Energies are from the Fermi level, and states are counted down to −17 eV. A shell may have gaps between its marks, so its centre is a mean and needn't be a level. Weight in a distant band can pull a mark far out, and the centre too.", "Densities of states are of both spins, and are converged to about 5%, except beside narrow peaks and in dips. Those at the Fermi level are averaged over about 0.1 eV, so beside a steep edge they take in its tail.", "The rest of the states lies in shells that aren't named, such as most elements' outer s, or in no orbital, as between the atoms. Most metals' empty p shells aren't projected on, so their neighbours' counts and shares take in part of that weight.", "These states are calculated without spin–orbit coupling, which would split Ta 5d."], "structure": {"cell": {"a": 9.851, "b": 5.695, "c": 11.811, "beta": 106.17}, "sites": [["Ti", "8f", 0.0503, 0.0822, 0.9041], ["Ta", "8f", 0.1147, 0.415, 0.0942], ["Ta", "8f", 0.2195, 0.4175, 0.4058], ["C", "4c", 0.25, 0.25, 0], ["C", "8f", 0.0817, 0.2455, 0.5], ["S", "4e", 0, 0.5868, 0.25], ["S", "8f", 0.1649, 0.0818, 0.2499]], "relaxed_in": "r²SCAN", "starting_structure": "a calculated one from the Open Quantum Materials Database"}, "values": {"filled_shells": {"Ti 3d": {"electrons_per_atom": 2.9, "centre_eV": -3.38, "lower_mark_eV": -8.4, "upper_mark_eV": -0.4}, "Ta 5d": {"electrons_per_atom": 3.9, "centre_eV": -4.47, "lower_mark_eV": null, "upper_mark_eV": -0.9}, "C 2p": {"electrons_per_atom": 3.3, "centre_eV": -5.01, "lower_mark_eV": -7.0, "upper_mark_eV": -3.6}, "S 3p": {"electrons_per_atom": 4.6, "centre_eV": -5.9, "lower_mark_eV": -7.9, "upper_mark_eV": -3.5}}, "states_at_the_fermi_level_per_eV_per_atom": 0.3, "mean_states_per_eV_per_atom_in_ranges_from_the_fermi_level": {"−1.5 to 0 eV": 0.26, "−0.3 to 0 eV": 0.32, "0 to 0.3 eV": 0.29, "0 to 1.5 eV": 0.6}, "shares_at_the_fermi_level_percent": {"Ta 5d": 47, "Ti 3d": 36, "S 3p": 7, "C 2p": 5, "the rest": 5}, "states_at_the_fermi_level_per_eV_per_atom_of_its_element": {"Ti 3d": 0.64, "Ta 5d": 0.42, "C 2p": 0.058, "S 3p": 0.089}}, "ground_state": {"method": "r²SCAN", "program": "our DFT code", "energy_above_hull_meV_per_atom": 51, "magnetic_order": "none"}, "notes_on_the_results": {"notes": ["Part of Ta 5d lies far down, among the s bands, which pull its lower mark down to −10.4 eV, so that isn't given as a value.", "Within 1.5 eV of the Fermi level the density of states, per eV and atom and averaged over about 0.1 eV, is highest (1.05) at the upper end of that range. Within 1.5 eV of the Fermi level it is lowest (0.12) at −1.15 eV."]}, "run_times": {"this_property": ["Our DFT code, r²SCAN single point with density of states (24 atoms, 8×8×8 k-mesh, 14×14×14 k-mesh for the density of states): 11 min on 16 vCPUs (Intel Xeon)."]}}